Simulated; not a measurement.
{"material": "amorphous Sc₀.₉Nd₀.₁O₁.₅ on GaN", "family": "amorphous insulators on GaN and silicon carbide", "design": {"channel": "GaN", "host": "Sc", "guest": "Nd", "share": 0.1, "nitrogen": 0}, "what": "one cell of amorphous Sc₀.₉Nd₀.₁O₁.₅", "formula": "Nd4Sc38O63", "method": "Quenched from the melt with the learned potential PET-MAD, which also gave the vibrations, and relaxed with its cell in r²SCAN (our DFT code). The gap with vibrations is from one snapshot, so its difference from the gap at rest is noisy. A gap is at Γ. It passes over one filled level for every 20 anions, and up to as many empty ones that are spread over fewer than ten atoms. Our DFT code is version 0.2.0, and VASP is version 6.6.1, in our patched build r10. PET-MAD gives forces in two ways, as the gradient of its energy and by a quicker direct prediction, which needn't agree with it. This cell was quenched with the gradient, and the glasses in the method's own check against measurements with the direct forces. The optical permittivity is from r²SCAN in VASP.", "check_against_measurements": {"summary": "Barriers for holes were compared with 18 photoemission values from three groups, mostly of simple oxides on GaN. A change of insulator within one group's values was 0.63 eV off, against 1.03 eV for predicting no change, but among the metal oxides alone it was hardly better than predicting no change. Barriers for electrons failed the same check (1.6 eV off, no better than no change), and oxynitrides, the interface's own dipole and the other properties are unchecked.", "properties": {"barrier for holes": {"bar": "missed, with an error in a change of 0.63 eV, where 0.5 was allowed and predicting no change gives 1.03", "least_change_taken_as_resolved": "0.65 eV"}}, "failed": {"barrier for electrons": "an error in a change of 1.63 eV, against a bar of 0.50 and 1.60 for predicting no change"}}, "known_limit": "Against 12 measured cases on GaN and SiC, ten of this method's conduction edges were within about 0.8 eV, as often high as low. MgO's was about 3 eV too low, and that of an oxide of Al and Ti 1.5 eV too high. So a change in the barrier for electrons between insulators was no better than predicting none. Where our DFT code holds a lanthanide's 4f shell in the core, it uses pslibrary's PAW files with an added f projector. That projector was set by agreement with VASP, so a repeat in VASP isn't wholly independent.", "caveats": ["The learned potential treated Nd as La. DFT has Nd with its 4f shell in the core, so the edges leave out any 4f levels.", "By our own rule, a cell is partly crystallised if its cations' strongest Bragg peak is over half a perfect crystal's. Glassy ones have 0.15 to 0.4 of it, and some lie between.", "The hybrid's gaps of these glasses can miss those of real films by about 2 eV either way. Silica's is 9.9 eV against a measured 8.9 (Afanas'ev and Stesmans, 2000), and MgO's barriers on GaN are 2.3 eV for holes and 0.1 for electrons, against a measured 1.2 and 2.8 (Supardan and colleagues, 2019)."], "quench_ps": 14.4, "partly_crystallised": false, "density_g_cm3": 4.109, "optical_permittivity_zz": 4.175, "gap_ev": {"r2scan": 4.19, "hse06": 5.393, "dielectric_dependent_pbe0": 6.054, "dielectric_dependent_pbe0_with_vibrations": 5.499}, "cations": {"Nd": {"anions_around": 7.0, "median_bond_angstrom": 2.432}, "Sc": {"anions_around": 6.0, "median_bond_angstrom": 2.109}}, "largest_force_left_ev_angstrom": 0.043, "structure_from_learned_potential": {"lattice_angstrom": [[11.003, 0.0, 0.0], [0.0, 11.003, 0.0], [0.0, 0.0, 11.003]], "sites_fractional": [["O", 0.6755, 0.2657, 0.393], ["Sc", 0.2597, 0.6079, 0.7198], ["O", 0.747, 0.6357, 0.8625], ["O", 0.2475, 0.1455, 0.7982], ["O", 0.2543, 0.7781, 0.071], ["O", 0.1633, 0.95, 0.5997], ["Sc", 0.9423, 0.3287, 0.709], ["Sc", 0.3195, 0.604, 0.0621], ["Sc", 0.8416, 0.7255, 0.0119], ["Sc", 0.388, 0.0985, 0.9026], ["Sc", 0.3409, 0.7404, 0.3678], ["Sc", 0.2197, 0.2954, 0.4957], ["Sc", 0.5007, 0.4714, 0.6726], ["O", 0.9057, 0.4962, 0.6094], ["O", 0.2106, 0.7077, 0.5533], ["O", 0.6793, 0.4152, 0.1045], ["Sc", 0.8, 0.8773, 0.5607], ["O", 0.7558, 0.2827, 0.6371], ["O", 0.4847, 0.2835, 0.2121], ["Sc", 0.9826, 0.2282, 0.3092], ["O", 0.6847, 0.0324, 0.1945], ["O", 0.5874, 0.1941, 0.9777], ["Sc", 0.7669, 0.4215, 0.4965], ["Nd", 0.293, 0.1601, 0.2327], ["O", 0.0534, 0.9476, 0.8202], ["O", 0.2934, 0.5988, 0.271], ["O", 0.834, 0.2526, 0.179], ["O", 0.7403, 0.8609, 0.9538], ["O", 0.5119, 0.61, 0.3725], ["Sc", 0.8021, 0.1535, 0.5003], ["Sc", 0.6671, 0.0276, 0.0021], ["Sc", 0.845, 0.4506, 0.1883], ["O", 0.363, 0.1815, 0.4547], ["Sc", 0.5233, 0.2258, 0.5035], ["O", 0.5043, 0.9537, 0.9742], ["O", 0.7042, 0.8015, 0.4106], ["O", 0.4441, 0.6519, 0.6784], ["O", 0.2718, 0.3557, 0.3085], ["Sc", 0.1039, 0.0969, 0.705], ["O", 0.8177, 0.3378, 0.8631], ["Sc", 0.321, 0.8601, 0.6321], ["O", 0.4395, 0.0221, 0.2422], ["Sc", 0.5697, 0.9431, 0.339], ["Sc", 0.0685, 0.5598, 0.9338], ["O", 0.876, 0.8138, 0.728], ["Sc", 0.0604, 0.8093, 0.6934], ["O", 0.0191, 0.3753, 0.2045], ["Nd", 0.0678, 0.9545, 0.4078], ["O", 0.0669, 0.3848, 0.8648], ["O", 0.6945, 0.0547, 0.7983], ["Nd", 0.5601, 0.7763, 0.8539], ["O", 0.4859, 0.8016, 0.2508], ["O", 0.7495, 0.6778, 0.1646], ["Sc", 0.4974, 0.3497, 0.034], ["O", 0.8963, 0.5303, 0.0228], ["O", 0.0278, 0.6328, 0.3207], ["O", 0.9412, 0.8417, 0.2219], ["O", 0.0423, 0.1034, 0.171], ["O", 0.4959, 0.4038, 0.5023], ["O", 0.8853, 0.0644, 0.3581], ["Sc", 0.2383, 0.3328, 0.8165], ["O", 0.8017, 0.5262, 0.3508], ["O", 0.5728, 0.4157, 0.8454], ["O", 0.2087, 0.8477, 0.2989], ["O", 0.8977, 0.0236, 0.602], ["O", 0.5219, 0.1922, 0.6872], ["Sc", 0.5742, 0.705, 0.5231], ["Sc", 0.1019, 0.7389, 0.1798], ["Sc", 0.4014, 0.8892, 0.1095], ["Sc", 0.7328, 0.4704, 0.9391], ["O", 0.1131, 0.2727, 0.6471], ["O", 0.2366, 0.7896, 0.7884], ["Sc", 0.8704, 0.9902, 0.8208], ["Sc", 0.8801, 0.0121, 0.1804], ["O", 0.9068, 0.2968, 0.4602], ["Sc", 0.1725, 0.877, 0.9388], ["O", 0.3193, 0.4311, 0.6856], ["Sc", 0.5693, 0.6502, 0.1906], ["O", 0.4264, 0.9509, 0.748], ["O", 0.9388, 0.7635, 0.5075], ["O", 0.4811, 0.7105, 0.0337], ["Sc", 0.8246, 0.6356, 0.699], ["Sc", 0.6596, 0.2246, 0.2177], ["O", 0.8569, 0.0588, 0.9993], ["Sc", 0.0495, 0.5983, 0.5159], ["O", 0.6744, 0.5673, 0.6061], ["O", 0.1305, 0.1613, 0.4], ["O", 0.2773, 0.0121, 0.0201], ["O", 0.1372, 0.4588, 0.4646], ["O", 0.344, 0.2779, 0.9673], ["O", 0.0572, 0.6272, 0.7346], ["Sc", 0.4293, 0.4457, 0.3156], ["O", 0.6469, 0.8302, 0.6528], ["O", 0.6352, 0.0446, 0.4955], ["O", 0.9568, 0.1603, 0.7954], ["Sc", 0.8474, 0.7076, 0.3267], ["Sc", 0.6634, 0.2444, 0.7975], ["Nd", 0.9753, 0.2369, 0.0038], ["O", 0.0251, 0.7548, 0.9925], ["O", 0.443, 0.8454, 0.4906], ["O", 0.2584, 0.546, 0.8951], ["Sc", 0.5728, 0.0113, 0.6676], ["O", 0.457, 0.5036, 0.1351], ["O", 0.1395, 0.5661, 0.1019], ["Sc", 0.1435, 0.4858, 0.2777]]}, "structure_after_r2scan": {"lattice_angstrom": [[11.118, 0.1, -0.275], [0.1, 11.111, -0.247], [-0.275, -0.247, 10.786]], "sites_fractional": [["O", 0.6756, 0.2644, 0.3844], ["Sc", 0.2623, 0.5913, 0.7341], ["O", 0.7307, 0.6406, 0.8601], ["O", 0.2417, 0.1305, 0.7927], ["O", 0.2645, 0.7935, 0.1087], ["O", 0.155, 0.9195, 0.6111], ["Sc", 0.9382, 0.3159, 0.6979], ["Sc", 0.3156, 0.6176, 0.0555], ["Sc", 0.8586, 0.7248, 0.9923], ["Sc", 0.3875, 0.0894, 0.8869], ["Sc", 0.3528, 0.78, 0.3226], ["Sc", 0.2312, 0.3037, 0.4985], ["Sc", 0.5025, 0.4788, 0.6705], ["O", 0.8969, 0.491, 0.6368], ["O", 0.1356, 0.6473, 0.6115], ["O", 0.6727, 0.4599, 0.0955], ["Sc", 0.7968, 0.8784, 0.5648], ["O", 0.7252, 0.2768, 0.6247], ["O", 0.4928, 0.2896, 0.1992], ["Sc", 0.991, 0.2672, 0.3247], ["O", 0.6787, 0.0432, 0.1932], ["O", 0.6181, 0.2085, 0.9906], ["Sc", 0.7434, 0.4195, 0.4974], ["Nd", 0.2975, 0.1625, 0.2353], ["O", 0.0542, 0.9475, 0.8323], ["O", 0.3076, 0.6096, 0.287], ["O", 0.8351, 0.2952, 0.1812], ["O", 0.7513, 0.8647, 0.9611], ["O", 0.5692, 0.5847, 0.3407], ["Sc", 0.8018, 0.1501, 0.4783], ["Sc", 0.6746, 0.0313, 0.0023], ["Sc", 0.8525, 0.4773, 0.1868], ["O", 0.3724, 0.1882, 0.4484], ["Sc", 0.5345, 0.2256, 0.5065], ["O", 0.5153, 0.9595, 0.9633], ["O", 0.704, 0.8101, 0.4041], ["O", 0.4271, 0.6503, 0.6975], ["O", 0.285, 0.366, 0.3101], ["Sc", 0.0946, 0.0796, 0.708], ["O", 0.8152, 0.3322, 0.8568], ["Sc", 0.3143, 0.8303, 0.6434], ["O", 0.425, 0.9965, 0.2564], ["Sc", 0.5942, 0.9488, 0.3174], ["Sc", 0.062, 0.5327, 0.9399], ["O", 0.8672, 0.8331, 0.7338], ["Sc", 0.0524, 0.788, 0.7143], ["O", 0.0364, 0.3819, 0.1823], ["Nd", 0.0668, 0.9879, 0.423], ["O", 0.066, 0.3648, 0.8609], ["O", 0.6948, 0.0473, 0.7909], ["Nd", 0.5685, 0.7816, 0.8453], ["O", 0.5177, 0.795, 0.2342], ["O", 0.777, 0.6751, 0.1619], ["Sc", 0.4997, 0.3556, 0.0202], ["O", 0.8974, 0.5252, 0.0145], ["O", 0.0243, 0.6295, 0.3178], ["O", 0.9473, 0.8598, 0.288], ["O", 0.0675, 0.106, 0.1461], ["O", 0.509, 0.4056, 0.4991], ["O", 0.9007, 0.1027, 0.3286], ["Sc", 0.2351, 0.3177, 0.8031], ["O", 0.8327, 0.5192, 0.3744], ["O", 0.5714, 0.4099, 0.8355], ["O", 0.1936, 0.8537, 0.3359], ["O", 0.9089, 0.0183, 0.5679], ["O", 0.5118, 0.1757, 0.6889], ["Sc", 0.583, 0.7019, 0.4942], ["Sc", 0.0962, 0.7561, 0.209], ["Sc", 0.4201, 0.8887, 0.0935], ["Sc", 0.7325, 0.4742, 0.9252], ["O", 0.116, 0.2573, 0.6422], ["O", 0.2259, 0.7737, 0.8131], ["Sc", 0.8732, 0.992, 0.8352], ["Sc", 0.9284, 0.0022, 0.162], ["O", 0.9035, 0.2948, 0.491], ["Sc", 0.1655, 0.8879, 0.9666], ["O", 0.3154, 0.4176, 0.6692], ["Sc", 0.5889, 0.6315, 0.1627], ["O", 0.4236, 0.9367, 0.7386], ["O", 0.8986, 0.7218, 0.5343], ["O", 0.4751, 0.7101, 0.0105], ["Sc", 0.8192, 0.646, 0.6997], ["Sc", 0.6695, 0.232, 0.2007], ["O", 0.8553, 0.0743, 0.0068], ["Sc", 0.0031, 0.5591, 0.4986], ["O", 0.6626, 0.5689, 0.6045], ["O", 0.1415, 0.1752, 0.3853], ["O", 0.2924, 0.0112, 0.0162], ["O", 0.099, 0.4215, 0.433], ["O", 0.3603, 0.2681, 0.9436], ["O", 0.9835, 0.6624, 0.8371], ["Sc", 0.4425, 0.4496, 0.3046], ["O", 0.6422, 0.824, 0.6421], ["O", 0.6372, 0.0423, 0.4906], ["O", 0.9479, 0.1516, 0.7866], ["Sc", 0.8507, 0.7165, 0.3349], ["Sc", 0.6628, 0.2367, 0.7932], ["Nd", 0.9662, 0.2496, 0.0072], ["O", 0.0091, 0.8376, 0.0572], ["O", 0.4244, 0.8023, 0.4945], ["O", 0.2483, 0.521, 0.8982], ["Sc", 0.5646, 0.0026, 0.657], ["O", 0.4431, 0.506, 0.1195], ["O", 0.1376, 0.5951, 0.1025], ["Sc", 0.1563, 0.4938, 0.2704]]}, "run_times": ["r²SCAN and HSE06 on the channel's crystal in our DFT code (4 atoms): 11 s on 16 vCPUs (Intel Xeon).", "melt and quench of the insulator on the channel with PET-MAD, 10 runs (287 atoms): 854 to 2,397 s each on 16 vCPUs (AMD EPYC, Intel Xeon).", "r²SCAN relaxation of the stack in our DFT code, 10 runs (377 atoms): 434 to 1,549 s each on 16 vCPUs (Intel Xeon).", "melt, quench and vibrations of the glass with PET-MAD, on its energy's gradient, 6 runs (105 atoms): 2,970 to 3,325 s each on 4 vCPUs (AMD EPYC).", "r²SCAN relaxation of the glass in our DFT code, 6 runs (105 atoms): 116 to 597 s each on 16 vCPUs (AMD EPYC).", "levels of the glass in our DFT code, once with HSE06 and twice with dielectric-dependent PBE0, 6 runs (105 atoms): 221 to 274 s each on 16 vCPUs (AMD EPYC)."]}